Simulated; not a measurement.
{"material": "amorphous SiO₂/largely crystalline HfO₂ with an oxide layer of 50% Be and 50% Ra", "family": "dipole layers between amorphous silica and largely crystalline hafnia", "design": {"dopant": "Ra", "codopant": "Be", "share": 50}, "added_cations_1e14_per_cm2": {"Be": 3.63, "Ra": 3.63}, "method": "Learned potentials made this structure. NEP89 quenched the two films, and PET-MAD relaxed them, and then, with every mass set to 25 u, melted the middle of the stack at 5000 K, held it at 3200 K for 4.5 ps, cooled it to 1400 K in 9 ps and then to 100 K, and relaxed it. r²SCAN at 500 eV (PAW, Γ point, dipole correction) then relaxed it for up to 12 steps, towards 0.12 eV/Å. Atoms tagged 0 stayed where the potentials put them, and those tagged 2 moved as one body. The undoped stacks' and crystalline oxides' values were calculated beforehand in the DFT code, with the same PAW files. A threshold shift is the vacuum step of a blank, which is the same stack with a layer of HfO₂, less this stack's.", "check_against_measurements": "This method missed its check: for six elements, differences between mean shifts were 0.32 V off, where 0.25 was allowed and predicting no change gives 0.44. That supports a large change's direction, and not its size. The other quantities are unchecked. No measured shift was compared for Be. No measured shift was compared for Ra.", "limits": "There is no silicon channel, gate metal or fixed charge, and the layer was put at the interface by hand. The potentials have no explicit long-range electrostatics. PET-MAD's energies favour large dipoles more than r²SCAN's do, so it probably exaggerates differences between layers. The slab's free faces can set its gap. The melt's height is fixed by an assumed volume for each oxide, which the added thickness mostly repeats.", "note": "This is one small glass. Its step scatters from glass to glass by 0.6 to 1.2 V, depending on the layer, so only the mean of many is a prediction. A state's shares are as the DFT code divides it among the atoms, and another division would give other shares.", "zero_of_the_shifts": "The blank only adds HfO₂ to HfO₂, which should shift nothing, yet its vacuum step lies 0.26 ± 0.05 V from that of the stack with no layer, for an unknown cause. So the zero of these shifts is unsure by about that much, and those from the blank were mostly more negative than the measured ones.", "threshold_shift_of_all_cells_V": {"mean": -0.628, "standard_error": 0.077, "cells": 128, "mean_from_the_stack_with_no_layer": -0.363}, "r2SCAN": {"vacuum_step_hafnia_less_silica_eV": -0.484, "slab_gap_eV": 4.286, "highest_filled_state_shares": {"Si": 0.0, "O": 0.95, "Hf": 0.05, "Ra": 0.0, "Be": 0.0}, "lowest_empty_state_shares": {"Si": 0.1, "O": 0.61, "Hf": 0.12, "Ra": 0.14, "Be": 0.02}, "threshold_shift_V": -1.357, "largest_force_left_eV_per_angstrom": 0.119, "dopants": {"Be": {"effective_coordination_number": 2.9, "oxygen_bond_angstrom": 1.547, "share_of_its_oxygens_on_Si": 0.56, "share_of_its_oxygens_on_Hf": 0.44}, "Ra": {"effective_coordination_number": 6.07, "oxygen_bond_angstrom": 2.773, "share_of_its_oxygens_on_Si": 0.41, "share_of_its_oxygens_on_Hf": 0.64}}, "Si_O_Si_bridges": 43, "oxygens_on_one_Si": 10, "O_O_bonds": 0}, "structure_from_the_learned_potentials": {"cell_angstrom": [10.5, 10.5, 29.0], "elements": "Si O O O O Si Si O O O Si O Si O O Si Si O Si Si O O O O O O O Si O O Si O O O O O O O Si O Si Si O O Si O Si O O O O Si O O O O Si O O O Si O O Si O O Si O O Si Si Si O O O O Hf O O Hf Hf O O O O O Hf O O O O O Hf O O O Hf O O O O O O Hf O O Hf Hf Hf O O O O O Hf O O Hf Hf Hf O O Hf O O Hf O O O O Hf Hf O O Hf O Hf O Hf Hf O Hf Hf O O Ra O O O O Be O Be Be Ra Ra O O Ra Be", "tags": "1111101001001000110101010100110100111100100110101001001000011110010110111121112112111211121211222122111121221212211111122222212121221122221222221111111111111111", "positions_angstrom": [[6.931, 4.416, 13.622], [4.433, 4.781, 11.434], [2.71, 8.677, 10.776], [0.115, 1.738, 16.36], [8.215, 4.222, 12.674], [1.683, 9.349, 5.978], [9.21, 6.802, 9.718], [3.358, 4.165, 8.574], [4.925, 0.256, 5.735], [8.71, 8.166, 10.523], [9.61, 0.079, 6.162], [5.833, 0.377, 8.202], [3.282, 1.733, 11.497], [0.012, 7.313, 8.854], [5.95, 8.423, 5.406], [5.747, 9.278, 8.472], [8.411, 1.921, 10.104], [3.773, 6.398, 15.76], [7.364, 8.308, 6.25], [6.187, 1.901, 12.215], [2.105, 6.207, 7.821], [0.242, 4.414, 12.85], [8.967, 1.576, 5.984], [8.606, 0.737, 15.141], [4.511, 8.769, 7.527], [5.322, 8.803, 9.974], [7.072, 8.589, 7.833], [4.584, 9.181, 5.933], [0.256, 9.317, 11.805], [2.643, 3.054, 12.19], [1.116, 0.447, 8.283], [4.703, 1.266, 12.08], [8.209, 4.13, 6.674], [3.106, 8.949, 5.255], [8.267, 2.581, 17.28], [4.404, 7.336, 12.053], [6.944, 0.9, 13.21], [2.281, 0.517, 11.956], [8.014, 2.541, 6.906], [8.266, 6.064, 8.575], [9.093, 1.348, 16.589], [0.682, 6.831, 7.45], [0.907, 7.991, 6.371], [8.563, 9.502, 12.918], [7.718, 10.276, 14.095], [1.533, 2.036, 8.268], [9.159, 9.484, 11.39], [8.243, 2.182, 8.478], [1.888, 5.012, 10.465], [2.145, 10.183, 7.29], [6.48, 2.259, 6.498], [1.622, 9.79, 11.104], [10.131, 0.107, 7.72], [10.202, 5.732, 6.794], [5.921, 3.198, 13.142], [7.892, 6.78, 6.081], [8.597, 5.654, 7.025], [3.987, 2.076, 7.308], [8.492, 9.428, 5.842], [9.512, 5.679, 10.841], [2.88, 4.614, 11.728], [3.796, 6.627, 9.575], [8.843, 0.373, 10.563], [5.31, 1.259, 6.939], [0.48, 10.253, 5.284], [3.474, 1.892, 9.92], [3.064, 2.584, 8.506], [1.136, 10.445, 9.759], [6.776, 9.431, 15.015], [2.675, 5.5, 9.141], [4.095, 7.874, 10.529], [9.546, 4.332, 11.775], [5.555, 5.439, 18.072], [7.104, 4.3, 15.201], [1.975, 9.241, 21.932], [3.39, 3.761, 16.263], [7.218, 9.288, 18.525], [7.334, 2.64, 19.818], [8.973, 9.241, 21.93], [3.742, 9.344, 18.291], [1.939, 6.625, 19.608], [3.725, 8.914, 23.744], [7.227, 7.882, 19.948], [1.944, 0.076, 18.149], [5.577, 8.185, 18.044], [1.97, 1.268, 21.73], [2.31, 7.789, 15.777], [0.175, 5.442, 20.095], [3.814, 5.342, 20.076], [5.474, 3.989, 21.93], [0.195, 2.53, 19.282], [8.975, 3.992, 21.933], [5.453, 6.78, 19.666], [3.526, 9.316, 16.245], [3.723, 1.222, 23.684], [0.223, 6.474, 23.695], [3.725, 10.353, 22.214], [8.871, 8.225, 18.032], [7.224, 6.472, 23.69], [1.975, 3.992, 21.928], [2.486, 5.717, 12.879], [7.259, 0.125, 20.044], [3.781, 0.152, 20.04], [5.425, 1.513, 19.586], [0.226, 3.663, 23.743], [7.186, 5.33, 20.112], [5.474, 7.768, 23.32], [0.223, 10.355, 22.214], [7.182, 4.141, 18.44], [7.222, 3.663, 23.745], [2.137, 5.301, 18.115], [0.223, 8.916, 23.743], [8.972, 1.269, 21.733], [0.545, 8.931, 16.119], [3.834, 4.242, 18.214], [8.967, 0.249, 17.858], [5.53, 0.202, 18.068], [9.032, 1.497, 19.663], [9.022, 6.699, 19.601], [8.973, 7.769, 23.321], [8.975, 6.52, 21.736], [3.725, 6.472, 23.692], [5.473, 2.517, 23.32], [5.471, 1.268, 21.734], [0.223, 1.222, 23.686], [1.827, 1.385, 19.645], [7.222, 8.914, 23.744], [8.587, 5.502, 17.981], [5.472, 6.516, 21.736], [3.722, 7.881, 19.769], [8.974, 2.517, 23.319], [1.973, 7.77, 23.324], [0.1, 0.062, 20.044], [3.437, 2.597, 19.342], [0.224, 5.107, 22.221], [5.475, 9.239, 21.928], [3.725, 5.106, 22.219], [7.224, 1.221, 23.691], [0.277, 9.198, 18.113], [7.224, 5.104, 22.218], [1.972, 6.52, 21.739], [1.974, 2.517, 23.316], [7.225, 10.355, 22.217], [3.724, 3.663, 23.744], [6.221, 5.812, 13.196], [5.433, 1.886, 15.683], [9.462, 2.994, 10.777], [1.463, 5.589, 15.165], [6.943, 2.127, 10.816], [2.053, 7.968, 17.941], [1.179, 5.277, 13.686], [2.394, 8.239, 13.835], [3.054, 7.214, 12.976], [2.939, 5.123, 15.647], [6.268, 6.962, 15.658], [0.083, 4.273, 16.937], [5.532, 2.921, 18.051], [0.256, 7.872, 19.649], [1.398, 0.391, 14.647], [5.134, 5.908, 12.168]]}, "structure_after_r2SCAN": {"cell_angstrom": [10.5, 10.5, 29.0], "elements": "Si O O O O Si Si O O O Si O Si O O Si Si O Si Si O O O O O O O Si O O Si O O O O O O O Si O Si Si O O Si O Si O O O O Si O O O O Si O O O Si O O Si O O Si O O Si Si Si O O O O Hf O O Hf Hf O O O O O Hf O O O O O Hf O O O Hf O O O O O O Hf O O Hf Hf Hf O O O O O Hf O O Hf Hf Hf O O Hf O O Hf O O O O Hf Hf O O Hf O Hf O Hf Hf O Hf Hf O O Ra O O O O Be O Be Be Ra Ra O O Ra Be", "tags": "1111101001001000110101010100110100111100100110101001001000011110010110111121112112111211121211222122111121221212211111122222212121221122221222221111111111111111", "positions_angstrom": [[6.897, 4.334, 13.603], [4.431, 4.743, 11.37], [2.694, 8.644, 10.756], [0.035, 1.566, 16.337], [8.215, 4.157, 12.684], [1.683, 9.349, 5.978], [9.203, 6.8, 9.715], [3.358, 4.165, 8.574], [4.925, 0.256, 5.735], [8.685, 8.169, 10.465], [9.61, 0.079, 6.162], [5.833, 0.377, 8.202], [3.271, 1.681, 11.478], [0.012, 7.313, 8.854], [5.95, 8.423, 5.406], [5.747, 9.278, 8.472], [8.404, 1.905, 10.1], [3.712, 6.264, 15.7], [7.364, 8.308, 6.25], [6.173, 1.841, 12.176], [2.105, 6.207, 7.821], [0.252, 4.409, 12.768], [8.967, 1.576, 5.984], [8.56, 0.572, 15.077], [4.511, 8.769, 7.527], [5.316, 8.798, 9.969], [7.072, 8.589, 7.833], [4.584, 9.181, 5.933], [0.236, 9.288, 11.771], [2.646, 3.014, 12.149], [1.116, 0.447, 8.283], [4.692, 1.196, 12.036], [8.209, 4.13, 6.674], [3.106, 8.949, 5.255], [8.127, 2.384, 17.176], [4.4, 7.286, 12.033], [6.942, 0.833, 13.14], [2.269, 0.478, 11.957], [8.014, 2.541, 6.906], [8.266, 6.064, 8.575], [9.014, 1.174, 16.529], [0.682, 6.831, 7.45], [0.907, 7.991, 6.371], [8.508, 9.401, 12.86], [7.656, 10.168, 14.029], [1.533, 2.036, 8.268], [9.143, 9.458, 11.365], [8.243, 2.182, 8.478], [1.88, 5.006, 10.452], [2.145, 10.183, 7.29], [6.48, 2.259, 6.498], [1.613, 9.761, 11.098], [10.131, 0.107, 7.72], [10.202, 5.732, 6.794], [5.892, 3.13, 13.095], [7.892, 6.78, 6.081], [8.597, 5.654, 7.025], [3.987, 2.076, 7.308], [8.492, 9.428, 5.842], [9.469, 5.679, 10.842], [2.888, 4.57, 11.7], [3.805, 6.626, 9.548], [8.851, 0.365, 10.553], [5.31, 1.259, 6.939], [0.48, 10.253, 5.284], [3.468, 1.854, 9.898], [3.064, 2.584, 8.506], [1.152, 10.426, 9.746], [6.647, 9.355, 14.91], [2.675, 5.5, 9.141], [4.093, 7.859, 10.53], [9.519, 4.314, 11.758], [5.417, 5.239, 17.984], [7.043, 4.199, 15.176], [1.817, 9.014, 21.843], [3.286, 3.614, 16.151], [7.055, 9.078, 18.472], [7.19, 2.429, 19.72], [8.816, 9.014, 21.841], [3.589, 9.144, 18.236], [1.795, 6.406, 19.513], [3.568, 8.688, 23.655], [7.076, 7.663, 19.879], [1.771, -0.12, 18.074], [5.407, 7.994, 18.008], [1.813, 1.041, 21.641], [2.223, 7.61, 15.718], [0.021, 5.23, 20.003], [3.67, 5.112, 19.99], [5.316, 3.762, 21.841], [0.033, 2.329, 19.225], [8.817, 3.766, 21.844], [5.293, 6.56, 19.581], [3.38, 9.203, 16.195], [3.566, 0.995, 23.595], [0.066, 6.247, 23.606], [3.568, 10.127, 22.125], [8.697, 8.033, 17.944], [7.067, 6.246, 23.601], [1.818, 3.766, 21.84], [2.515, 5.647, 12.868], [7.115, -0.089, 19.973], [3.629, -0.058, 19.956], [5.268, 1.317, 19.49], [0.069, 3.436, 23.654], [7.034, 5.103, 20.026], [5.316, 7.541, 23.231], [0.066, 10.129, 22.126], [7.04, 3.938, 18.334], [7.065, 3.436, 23.656], [2.023, 5.129, 18.004], [0.066, 8.689, 23.654], [8.814, 1.042, 21.644], [0.398, 8.688, 16.042], [3.701, 4.033, 18.107], [8.858, 0.057, 17.776], [5.397, 0.018, 17.988], [8.885, 1.293, 19.587], [8.867, 6.482, 19.503], [8.816, 7.542, 23.232], [8.818, 6.293, 21.647], [3.568, 6.246, 23.603], [5.316, 2.29, 23.231], [5.314, 1.041, 21.645], [0.066, 0.996, 23.598], [1.653, 1.19, 19.557], [7.065, 8.687, 23.656], [8.434, 5.312, 17.897], [5.314, 6.289, 21.648], [3.561, 7.663, 19.72], [8.817, 2.29, 23.23], [1.816, 7.543, 23.235], [-0.054, -0.147, 19.978], [3.27, 2.378, 19.228], [0.067, 4.881, 22.132], [5.318, 9.012, 21.839], [3.568, 4.879, 22.13], [7.067, 0.994, 23.602], [0.129, 8.992, 18.0], [7.067, 4.878, 22.129], [1.815, 6.293, 21.65], [1.817, 2.29, 23.227], [7.068, 10.128, 22.128], [3.566, 3.436, 23.655], [6.215, 5.734, 13.154], [5.388, 1.652, 15.611], [9.447, 2.992, 10.744], [1.391, 5.526, 15.114], [6.924, 2.097, 10.775], [1.94, 7.783, 17.864], [1.179, 5.238, 13.635], [2.329, 8.147, 13.779], [3.066, 7.145, 12.972], [2.848, 5.007, 15.617], [6.273, 6.834, 15.668], [-0.057, 4.119, 16.814], [5.382, 2.719, 17.974], [0.107, 7.649, 19.516], [1.42, 0.211, 14.688], [5.141, 5.854, 12.128]]}, "run_times": ["melt and quench of 2 cells with the learned potential PET-MAD, 64 runs (160 atoms): 2,158 to 6,108 s each on 4 vCPUs (AMD EPYC, Intel Xeon).", "r²SCAN relaxation, 128 runs (160 atoms): 242 to 1,417 s each on 16 vCPUs (AMD EPYC, Intel Xeon).", "HSE06 single point, 4 runs (160 atoms): 644 to 973 s each on 16 vCPUs (AMD EPYC, Intel Xeon)."]}